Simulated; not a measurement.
{"material": "amorphous SiO₂/largely crystalline HfO₂ with an oxide layer of 75% Al and 25% Ag", "family": "dipole layers between amorphous silica and largely crystalline hafnia", "design": {"dopant": "Al", "codopant": "Ag", "share": 25}, "added_cations_1e14_per_cm2": {"Ag": 1.81, "Al": 5.44}, "method": "Learned potentials made this structure. NEP89 quenched the two films, and PET-MAD relaxed them, and then, with every mass set to 25 u, melted the middle of the stack at 5000 K, held it at 3200 K for 4.5 ps, cooled it to 1400 K in 9 ps and then to 100 K, and relaxed it. r²SCAN at 500 eV (PAW, Γ point, dipole correction) then relaxed it for up to 12 steps, towards 0.12 eV/Å. Atoms tagged 0 stayed where the potentials put them, and those tagged 2 moved as one body. The undoped stacks' and crystalline oxides' values were calculated beforehand in the DFT code, with the same PAW files. A threshold shift is the vacuum step of a blank, which is the same stack with a layer of HfO₂, less this stack's.", "check_against_measurements": "This method missed its check: for six elements, differences between mean shifts were 0.32 V off, where 0.25 was allowed and predicting no change gives 0.44. That supports a large change's direction, and not its size. The other quantities are unchecked. No measured shift was compared for Ag. Measured with Al alone, in other stacks: +40 mV for each 10¹⁴/cm² (Suarez-Segovia et al., IEEE Electron Device Letters), and +0.12 V for 0.56 nm of its oxide (Zheng et al., IEEE Transactions on Electron Devices, 2022).", "limits": "There is no silicon channel, gate metal or fixed charge, and the layer was put at the interface by hand. The potentials have no explicit long-range electrostatics. PET-MAD's energies favour large dipoles more than r²SCAN's do, so it probably exaggerates differences between layers. The slab's free faces can set its gap. The melt's height is fixed by an assumed volume for each oxide, which the added thickness mostly repeats.", "note": "This is one small glass. Its step scatters from glass to glass by 0.6 to 1.2 V, depending on the layer, so only the mean of many is a prediction. A state's shares are as the DFT code divides it among the atoms, and another division would give other shares.", "zero_of_the_shifts": "The blank only adds HfO₂ to HfO₂, which should shift nothing, yet its vacuum step lies 0.26 ± 0.05 V from that of the stack with no layer, for an unknown cause. So the zero of these shifts is unsure by about that much, and those from the blank were mostly more negative than the measured ones.", "threshold_shift_of_all_cells_V": {"mean": -0.353, "standard_error": 0.078, "cells": 125, "mean_from_the_stack_with_no_layer": -0.095}, "r2SCAN": {"vacuum_step_hafnia_less_silica_eV": -0.854, "slab_gap_eV": 3.078, "highest_filled_state_shares": {"Si": 0.0, "O": 0.42, "Hf": 0.03, "Al": 0.0, "Ag": 0.55}, "lowest_empty_state_shares": {"Si": 0.09, "O": 0.46, "Hf": 0.02, "Al": 0.02, "Ag": 0.41}, "threshold_shift_V": -1.059, "largest_force_left_eV_per_angstrom": 0.091, "dopants": {"Ag": {"effective_coordination_number": 2.85, "oxygen_bond_angstrom": 2.271, "share_of_its_oxygens_on_Si": 0.67, "share_of_its_oxygens_on_Hf": 0.33}, "Al": {"effective_coordination_number": 4.07, "oxygen_bond_angstrom": 1.769, "share_of_its_oxygens_on_Si": 0.52, "share_of_its_oxygens_on_Hf": 0.52}}, "Si_O_Si_bridges": 41, "oxygens_on_one_Si": 13, "O_O_bonds": 0}, "structure_from_the_learned_potentials": {"cell_angstrom": [10.5, 10.5, 28.0], "elements": "Si Si O O O O Si Si O Si Si Si O O Si O O O O O Si Si Si O Si Si O O Si Si O Si O O O O O Si Si O O O O O O O O O O O Si O Si O O O Si O O O Si O O O O O O O O Si Si O O O O O O O O Hf Hf O Hf Hf O O Hf O O Hf Hf O O O Hf O O O O O O O Hf O O Hf Hf Hf Hf O O Hf Hf O O O Hf Hf O O O O O O Hf O O Hf Hf O O O O Hf O O Hf O O O Hf O Hf O Al Al Al O Al Al O O O O O O O O Al Ag Ag O", "tags": "010100010111011111010101011000001110111100011011101101011010000110011010122222112222222112211212121211111112222112212221112122121212211111221111111111111111111111", "positions_angstrom": [[0.085, 1.847, 6.118], [1.121, 8.277, 9.184], [5.733, 1.923, 8.78], [0.237, 1.304, 11.134], [9.48, 2.924, 5.487], [9.494, 8.159, 6.058], [8.336, 3.964, 6.114], [9.937, 3.7, 14.246], [6.788, 7.422, 5.828], [3.132, 2.687, 11.013], [6.87, 1.969, 9.96], [1.49, 0.252, 11.201], [6.843, 3.628, 5.539], [3.35, 6.034, 11.184], [4.766, 6.691, 10.685], [4.742, 8.716, 14.315], [5.883, 5.694, 10.214], [10.035, 3.524, 12.636], [8.656, 5.58, 6.009], [8.81, 7.186, 12.679], [0.212, 9.227, 6.409], [0.225, 2.931, 11.257], [4.4, 2.756, 8.385], [7.185, 4.969, 12.444], [8.275, 7.118, 6.49], [8.791, 7.193, 9.574], [1.444, 9.348, 10.366], [4.267, 8.167, 5.046], [3.259, 9.254, 5.797], [3.869, 7.798, 8.165], [1.657, 8.867, 5.686], [5.261, 3.991, 5.8], [4.311, 2.787, 12.098], [8.453, 5.761, 10.212], [0.669, 4.496, 15.084], [4.216, 2.88, 5.175], [6.876, 8.98, 12.67], [5.29, 1.551, 12.637], [5.934, 8.019, 13.547], [3.62, 3.368, 9.632], [1.594, 2.156, 5.569], [10.28, 0.24, 5.922], [2.362, 7.375, 8.593], [4.656, 7.874, 9.598], [1.596, 10.345, 12.783], [8.092, 7.309, 8.11], [8.304, 1.574, 9.248], [2.761, 1.122, 10.694], [7.149, 3.503, 10.31], [3.715, 9.208, 7.367], [7.197, 4.972, 10.863], [8.204, 8.421, 10.448], [5.203, 6.975, 5.726], [6.707, 6.947, 14.43], [8.313, 3.641, 7.694], [9.384, 9.769, 12.431], [8.349, 8.625, 12.065], [0.012, 2.103, 7.719], [10.443, 7.247, 9.648], [4.516, 6.73, 7.165], [3.172, 1.799, 5.846], [5.078, 5.465, 5.1], [3.427, 1.845, 7.457], [1.76, 3.445, 11.441], [10.034, 3.466, 9.886], [3.462, 0.288, 5.289], [4.916, 3.97, 7.412], [5.98, 2.066, 14.025], [6.347, 1.276, 11.349], [9.313, 2.744, 8.588], [3.425, 6.587, 12.747], [0.502, 9.185, 8.027], [7.603, 7.818, 17.628], [4.41, 4.252, 21.141], [1.934, 2.496, 22.898], [4.742, 6.001, 22.952], [9.992, 2.494, 22.953], [1.934, 5.999, 22.899], [8.668, 9.481, 19.354], [6.106, 2.38, 16.019], [3.3, 9.498, 21.425], [7.182, 9.5, 22.897], [5.888, 7.747, 22.527], [0.636, 4.244, 22.528], [4.41, 0.749, 21.142], [1.882, 7.749, 20.94], [0.635, 7.745, 22.527], [9.989, 7.126, 16.545], [0.628, 2.576, 19.252], [0.638, 0.745, 22.528], [8.55, 9.497, 21.425], [0.675, 8.99, 18.163], [4.578, 3.895, 16.323], [9.662, 0.746, 21.14], [2.78, 4.188, 15.377], [7.133, 7.745, 20.94], [8.289, 2.476, 19.327], [1.934, 9.497, 22.898], [9.727, 0.802, 17.761], [7.184, 6.0, 22.9], [5.774, 2.42, 18.266], [2.324, 7.354, 16.746], [7.78, 4.218, 18.481], [0.529, 8.107, 14.181], [3.481, 2.518, 19.324], [9.48, 7.7, 18.495], [1.069, 4.477, 18.925], [3.299, 6.001, 21.426], [5.885, 0.748, 22.528], [4.742, 9.498, 22.952], [7.18, 2.497, 22.897], [0.969, 8.574, 16.016], [6.325, 7.332, 18.947], [9.993, 5.995, 22.95], [1.882, 4.248, 20.942], [8.928, 4.998, 14.654], [8.549, 2.495, 21.426], [8.55, 5.996, 21.425], [4.74, 2.501, 22.954], [2.496, 9.876, 15.177], [2.251, 0.901, 17.489], [8.363, 6.098, 19.346], [9.66, 4.244, 21.142], [4.324, 0.297, 12.887], [3.3, 2.5, 21.425], [7.132, 0.747, 20.941], [5.95, 5.319, 18.66], [5.885, 4.249, 22.529], [7.682, 0.648, 18.627], [7.13, 4.249, 20.942], [4.51, 7.674, 18.341], [1.882, 0.75, 20.94], [9.661, 7.747, 21.138], [2.45, 7.664, 18.701], [5.082, 7.108, 12.33], [2.315, 4.264, 17.371], [4.322, 0.753, 18.506], [9.779, 4.54, 17.671], [4.411, 7.75, 21.139], [9.992, 9.495, 22.952], [0.905, 0.699, 18.884], [3.115, 5.698, 19.308], [4.316, 4.119, 18.35], [3.078, 9.666, 19.312], [9.944, 5.424, 16.157], [3.262, 9.576, 13.562], [2.901, 0.939, 15.851], [3.263, 5.522, 13.898], [7.905, 6.0, 13.609], [0.109, 9.728, 13.629], [10.207, 10.264, 15.271], [4.57, 0.943, 16.468], [7.353, 3.824, 16.628], [9.53, 2.383, 15.005], [2.746, 8.015, 12.806], [2.57, 2.353, 14.909], [5.944, 10.129, 18.722], [0.612, 6.475, 19.004], [9.285, 1.02, 16.065], [0.59, 6.903, 12.242], [4.827, 8.456, 16.422], [7.544, 0.961, 16.545]]}, "structure_after_r2SCAN": {"cell_angstrom": [10.5, 10.5, 28.0], "elements": "Si Si O O O O Si Si O Si Si Si O O Si O O O O O Si Si Si O Si Si O O Si Si O Si O O O O O Si Si O O O O O O O O O O O Si O Si O O O Si O O O Si O O O O O O O O Si Si O O O O O O O O Hf Hf O Hf Hf O O Hf O O Hf Hf O O O Hf O O O O O O O Hf O O Hf Hf Hf Hf O O Hf Hf O O O Hf Hf O O O O O O Hf O O Hf Hf O O O O Hf O O Hf O O O Hf O Hf O Al Al Al O Al Al O O O O O O O O Al Ag Ag O", "tags": "010100010111011111010101011000001110111100011011101101011010000110011010122222112222222112211212121211111112222112212221112122121212211111221111111111111111111111", "positions_angstrom": [[0.085, 1.847, 6.118], [1.127, 8.277, 9.174], [5.733, 1.923, 8.78], [0.273, 1.3, 11.062], [9.48, 2.924, 5.487], [9.494, 8.159, 6.058], [8.336, 3.964, 6.114], [10.0, 3.691, 14.165], [6.788, 7.422, 5.828], [3.167, 2.679, 10.983], [6.892, 1.95, 9.931], [1.531, 0.26, 11.142], [6.843, 3.628, 5.539], [3.418, 6.004, 11.106], [4.829, 6.672, 10.623], [4.746, 8.664, 14.233], [5.95, 5.69, 10.132], [10.048, 3.53, 12.556], [8.656, 5.58, 6.009], [8.839, 7.171, 12.669], [0.212, 9.227, 6.409], [0.262, 2.922, 11.209], [4.4, 2.756, 8.385], [7.196, 4.967, 12.408], [8.275, 7.118, 6.49], [8.799, 7.174, 9.566], [1.481, 9.349, 10.332], [4.267, 8.167, 5.046], [3.259, 9.254, 5.797], [3.869, 7.798, 8.165], [1.657, 8.867, 5.686], [5.261, 3.991, 5.8], [4.365, 2.764, 12.044], [8.505, 5.728, 10.192], [0.75, 4.483, 14.971], [4.216, 2.88, 5.175], [6.924, 8.982, 12.678], [5.344, 1.522, 12.574], [5.967, 7.988, 13.499], [3.625, 3.401, 9.614], [1.594, 2.156, 5.569], [10.28, 0.24, 5.922], [2.362, 7.375, 8.593], [4.687, 7.883, 9.571], [1.644, 10.354, 12.718], [8.092, 7.309, 8.11], [8.322, 1.556, 9.221], [2.803, 1.122, 10.628], [7.182, 3.476, 10.299], [3.715, 9.208, 7.367], [7.232, 4.953, 10.828], [8.18, 8.378, 10.443], [5.203, 6.975, 5.726], [6.725, 6.916, 14.393], [8.313, 3.641, 7.694], [9.44, 9.739, 12.35], [8.377, 8.603, 12.049], [0.012, 2.103, 7.719], [10.45, 7.252, 9.644], [4.516, 6.73, 7.165], [3.172, 1.799, 5.846], [5.078, 5.465, 5.1], [3.427, 1.845, 7.457], [1.795, 3.423, 11.432], [10.059, 3.476, 9.856], [3.462, 0.288, 5.289], [4.916, 3.97, 7.412], [6.07, 2.048, 13.928], [6.393, 1.226, 11.301], [9.313, 2.744, 8.588], [3.475, 6.599, 12.65], [0.502, 9.185, 8.027], [7.718, 7.817, 17.502], [4.539, 4.226, 20.998], [2.062, 2.47, 22.756], [4.871, 5.975, 22.81], [10.121, 2.468, 22.81], [2.062, 5.973, 22.756], [8.804, 9.459, 19.222], [6.202, 2.372, 15.91], [3.428, 9.472, 21.283], [7.311, 9.474, 22.754], [6.016, 7.721, 22.384], [0.765, 4.217, 22.385], [4.539, 0.723, 20.999], [2.011, 7.723, 20.797], [0.764, 7.719, 22.384], [10.099, 7.096, 16.429], [0.723, 2.546, 19.136], [0.767, 0.718, 22.386], [8.679, 9.471, 21.282], [0.798, 8.961, 18.027], [4.678, 3.887, 16.174], [9.791, 0.72, 20.998], [2.869, 4.168, 15.263], [7.261, 7.719, 20.797], [8.388, 2.445, 19.185], [2.062, 9.47, 22.756], [9.83, 0.77, 17.628], [7.313, 5.974, 22.757], [5.853, 2.429, 18.122], [2.435, 7.322, 16.61], [7.889, 4.19, 18.35], [0.626, 8.077, 14.059], [3.58, 2.513, 19.191], [9.606, 7.674, 18.369], [1.18, 4.442, 18.8], [3.428, 5.974, 21.283], [6.014, 0.721, 22.385], [4.87, 9.471, 22.81], [7.309, 2.47, 22.754], [1.076, 8.541, 15.898], [6.449, 7.293, 18.813], [10.122, 5.969, 22.808], [2.011, 4.222, 20.8], [8.998, 4.983, 14.58], [8.678, 2.468, 21.284], [8.679, 5.969, 21.282], [4.868, 2.475, 22.811], [2.561, 9.87, 15.082], [2.34, 0.896, 17.374], [8.475, 6.074, 19.206], [9.789, 4.217, 20.999], [4.375, 0.278, 12.826], [3.428, 2.474, 21.282], [7.261, 0.721, 20.798], [6.069, 5.288, 18.503], [6.014, 4.223, 22.386], [7.803, 0.612, 18.498], [7.259, 4.223, 20.8], [4.638, 7.641, 18.213], [2.011, 0.724, 20.798], [9.79, 7.72, 20.996], [2.584, 7.636, 18.556], [5.147, 7.092, 12.256], [2.413, 4.241, 17.238], [4.414, 0.745, 18.384], [9.891, 4.508, 17.556], [4.54, 7.723, 20.996], [10.121, 9.469, 22.809], [0.995, 0.677, 18.767], [3.242, 5.671, 19.165], [4.426, 4.111, 18.206], [3.205, 9.641, 19.17], [10.043, 5.401, 16.055], [3.304, 9.559, 13.466], [2.985, 0.935, 15.739], [3.306, 5.544, 13.806], [7.931, 5.977, 13.58], [0.171, 9.695, 13.536], [10.264, 10.211, 15.17], [4.655, 0.936, 16.344], [7.46, 3.806, 16.499], [9.627, 2.357, 14.905], [2.804, 8.028, 12.653], [2.655, 2.342, 14.785], [6.048, 10.136, 18.57], [0.733, 6.441, 18.873], [9.364, 0.988, 15.944], [0.617, 6.843, 12.16], [5.004, 8.607, 16.362], [7.631, 0.938, 16.422]]}, "run_times": ["melt and quench of 2 cells with the learned potential PET-MAD, 64 runs (162 atoms): 2,179 to 6,500 s each on 4 vCPUs (AMD EPYC, Intel Xeon).", "r²SCAN relaxation, 127 runs (162 atoms): 92 to 948 s each on 16 vCPUs (AMD EPYC, Intel Xeon).", "HSE06 single point, 4 runs (162 atoms): 328 to 1,134 s each on 16 vCPUs (AMD EPYC, Intel Xeon)."]}